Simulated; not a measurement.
{"formula": "BiV0.5As0.5O4", "space_group": "I4_1/a", "property": "random alloy", "of": {"alloy": "BiV1-xAsxO4", "x": 0.5}, "method": {"name": "r²SCAN on a special quasirandom cell of 120 atoms, at 0 K and without the entropy of mixing; the gap is HSE06's without spin–orbit coupling, self-consistent on one k-point, plus what a dense mesh adds in the end members, and with degenerate band edges averaged", "program": "The DFT code, and icet 4.0 for the arrangement", "known_error": "In our tests on 25 oxides of early transition metals to which it gave 2 to 4 eV, HSE06 missed the measured gap, mostly an edge of absorption, by 0.4 eV on average, and was usually too wide."}, "notes": ["In our tests two codes' mixing energies differed by up to 1.3 meV per atom, which here would be 0.03 eV in the interaction parameter.", "The distances are means over each shared site's 4 nearest atoms.", "Coordinates of k are in the reciprocal axes of the conventional cell."], "caution": "Some of these results are doubtful; see the notes after them.", "values": {"band_gap_eV": 3.67, "band_gap_with_spin_orbit_eV": 3.49, "gap_type": null, "bowing_at_this_x_eV": null, "end_members_gaps_in_this_structure_eV": {"BiVO4": 3.29, "BiAsO4": 4.38}, "mixing_energy_meV_per_atom": -1.3, "interaction_parameter_eV_per_shared_site": -0.03, "formation_energy_eV_per_atom": -1.774, "density_g_per_cm3": 7.33, "volume_Å3_per_atom": 12.68, "volume_above_vegards_law_percent": 0.0, "mean_nearest_neighbour_distances_Å": {"V–O": 1.72, "As–O": 1.7}}, "structure": {"origin_choice": 2, "cell": {"a": 5.109, "c": 11.664}, "sites": [["Bi", "4a", 0, 0.25, 0.125], [{"V": 0.5, "As": 0.5}, "4b", 0, 0.25, 0.625], ["O", "16f", 0.1397, 0.0027, 0.7029]], "relaxed_in": "r²SCAN", "starting_structure": "one between the relaxed BiVO4 and BiAsO4, both begun in the structure of BiVO4, which is a calculated one from the Materials Project"}, "ground_state": {"method": "r²SCAN", "program": "dft", "energy_above_hull_meV_per_atom": 0}, "notes_on_the_results": {"notes": ["The conduction bottom has only 39% of its weight near k = (0.5, 0.07, 0.14), unlike an end member's, so the gap counts as neither direct nor indirect. It may be narrower in a larger cell.", "The gap with spin–orbit coupling is HSE06's, less the 0.18 eV that the coupling takes from r²SCAN's gap in this cell.", "The bowing has no value, since a band edge is unlike the end members'. Taken as they stand, the gaps would give 1.07 eV.", "That figure is of the gap from near k = (0.39, 0.02, 0) to near k = (0.5, 0.07, 0.14), which is 3.39 eV in BiVO4 and 4.48 in BiAsO4.", "The structure is the supercell's average, in BiVO4's symmetry, and the atoms lie up to 0.05 Å from its sites. A learned potential took the relaxation's first steps, and DFT finished it.", "The formation energy is relative to rhombohedral Bi, black As (not its usual form), bcc V and O₂ molecules."]}, "run_times": {"this_property": ["r²SCAN single point, 6 runs (12 atoms): from 8 s (36 k-points) to 16 s (75 k-points, spin-polarised) on 4 vCPUs (AMD EPYC), summing to 75 s.", "r²SCAN relaxation, 4 runs: from 6 s (12 atoms, 256 k-points, 2 steps) to 93 s (120 atoms, 2×2×2 k-mesh, 4 steps) on 16 vCPUs (AMD EPYC), summing to 1.9 min.", "r²SCAN relaxation, 3 runs (12 atoms): from 8 s (36 k-points, 2 steps) to 14 s (75 k-points, 6 steps) on 4 vCPUs (AMD EPYC), summing to 32 s.", "r²SCAN single point with band energies, 3 runs: from 7 s (12 atoms, 75 k-points, bands at 125 k-points) to 89 s (120 atoms, 1 k-point, bands at 15 k-points) on 16 vCPUs (AMD EPYC), summing to 1.7 min.", "r²SCAN single point with band energies, 6 runs (12 atoms): from 7 s (10 k-points, bands at 9 k-points) to 17 s (75 k-points, bands at 66 k-points) on 4 vCPUs (AMD EPYC), summing to 69 s.", "r²SCAN+SOC single point with band energies, 3 runs: from 9 s (12 atoms, 36 k-points, bands at 13 k-points) to 2.2 min (120 atoms, 1 k-point, bands at 2 k-points) on 16 vCPUs (AMD EPYC), summing to 2.6 min.", "r²SCAN+SOC single point with band energies, 2 runs (12 atoms, 10 k-points, bands at 9 k-points): 16 to 17 s each on 4 vCPUs (AMD EPYC).", "The learned potential PET-MAD, first guess at the structure, which DFT may not use (12 atoms): 11 s on 4 vCPUs (Intel Xeon).", "The learned potential PET-MAD, relaxations of the shaken end members, with the choice of their supercell (120 atoms): 36 s on 4 vCPUs (Intel Xeon).", "HSE06 single point with band energies, 4 runs (12 atoms, bands at 9 k-points): from 22 s (32 k-points) to 31 s (10 k-points) on 16 vCPUs (AMD EPYC), summing to 1.8 min.", "icet and the learned potential PET-MAD, search for a special quasirandom structure, and its relaxation to start DFT from (120 atoms): 39 s on 4 vCPUs (Intel Xeon).", "HSE06 single point with unfolded bands (120 atoms, 1 k-point, bands at 8 k-points): 1.7 h on 16 vCPUs (AMD EPYC).", "Together these used 30 vCPU-hours.", "Of these, the runs added for a random alloy's supercell (methods run: r²SCAN, a learned potential, HSE06, r²SCAN+SOC) used 29 vCPU-hours.", "A calculation may also rest on runs that weren't added for it.", "Its runs, timed or not, include those on its pure end members."]}}